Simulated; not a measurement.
{"formula": "Li2LaNpF8", "space_group": "I-4", "property": "magnetic ordering temperature, exchange couplings and magnons", "method": {"name": "r²SCAN+U (U = 1 eV on Np) fit to collinear orders' energies, with a classical Monte Carlo", "program": "The DFT code and UppASD 6.0.2", "known_error": "Our tests had too few crystals with such spins to give its error."}, "notes": ["These values belong to the calculated collinear order, which may well not be the real one, and another order would have others.", "The couplings are from the energies of collinear orders, with the relaxed crystal held. 6 runs were made, in cells of up to 24 atoms. The k-meshes have 30 to 36 points. The order's distortion, which is averaged out of the structure, is left out of these runs too. It lowers the calculated order, so the model can understate that order's stability and its ordering temperature.", "The remaining notes are on the crystal's structure and ground state.", "The ground state's moments on neptunium are the spins alone, without the orbital moments that spin–orbit coupling brings. The real moments on neptunium, and their order, may be quite different, or they may vanish.", "With spin–orbit coupling a gap in r²SCAN+U is usually too narrow, so it needn't be nearer the real one than the gap without.", "r²SCAN+U can choose the wrong magnetic order, or give one to a crystal that really has none."], "caution": "The crystal's structure or ground state is in some doubt; see the notes after the results.", "values": {"curie_temperature_K": null}, "structure": {"cell": {"a": 5.303, "c": 11.589}, "sites": [["Li", "2a", 0, 0, 0], ["Li", "2c", 0, 0.5, 0.25], ["La", "2b", 0, 0, 0.5], ["Np", "2d", 0, 0.5, 0.75], ["F", "8g", 0.1508, 0.2716, 0.9194], ["F", "8g", 0.1535, 0.7721, 0.3297]], "relaxed_in": "r²SCAN+U (U = 1 eV on Np)", "starting_structure": "a calculated one from the Alexandria database"}, "ground_state": {"method": "r²SCAN+U", "program": "dft", "energy_above_hull_meV_per_atom": 49, "magnetic_order": "ferromagnetic", "kind_of_order_is_decided_in_this_method": false}, "notes_on_the_results": {"notes": ["Because of the f moments of Np, none of the figures below is given as a value.", "They are fitted to E = −Σ J e·e over pairs of unit vectors, so a positive J favours parallel spins. There are 3 couplings, out to 7.5 Å, which take in those of longer bonds. They have as many terms as there are energies, so nothing tests the fit. The spins are Np 4.0 μB, by the orders' net moments. Spin–orbit coupling is left out, and the functional describes the f moments of Np badly, so what follows may be far from the truth.", "No coupling reaches 0.01 meV, so its spins are as good as free, and there are no values.", "The remaining notes are on the crystal's structure and ground state.", "The magnetic order is undecided, since the lowest states are too close to rank with confidence.", "An order of the f orbitals strains the crystal by up to 0.6% and shifts atoms by up to 0.02 Å, which is averaged out in the structure that is given."]}, "run_times": {"this_property": ["r²SCAN+U single point, 4 runs (24 atoms, spin-polarised): from 35 s (36 k-points) to 77 s (30 k-points) on 16 vCPUs (Intel Xeon), summing to 4.0 min.", "r²SCAN+U single point, 2 runs (24 atoms, 36 k-points, spin-polarised): 2.5 to 4.5 min each on 4 vCPUs (Intel Xeon).", "Together these used 92 vCPU-minutes."]}}